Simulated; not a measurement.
{"formula": "Ba2Pd6GaGe", "space_group": "C2/m", "property": "plasma frequency and Fermi velocity", "method": {"name": "r²SCAN", "program": "The DFT code and BoltzTraP2 26.3.1", "known_error": "In our tests on 28 metals, its plasma frequencies missed the measured ones by 13% in the median and were mostly too high, most of all in the magnets Fe and FeSn, at 1.7 and 2.6 times the measured."}, "notes": ["BoltzTraP2 interpolated the bands from 694 irreducible k-points. The sums over the Fermi surface are at 300 K, without spin–orbit coupling. The plasma frequency is Drude's, unscreened. All electrons are taken to have one mean free path λ, which isn't calculated. Correlations that make electrons heavier are left out."], "values": {"plasma_frequency_eV": 2.98, "rms_fermi_velocity_1e5_m_per_s": 4.37, "resistivity_times_mean_free_path_1e-16_ohm_m2": 27.2, "lowest_plasma_frequency_eV": 2.69, "highest_plasma_frequency_eV": 3.28, "resistivity_times_mean_free_path_along_best_axis_1e-16_ohm_m2": 22.8, "resistivity_times_mean_free_path_along_worst_axis_1e-16_ohm_m2": 30.7}, "structure": {"cell": {"a": 12.297, "b": 5.741, "c": 8.146, "beta": 130.63}, "sites": [["Ba", "4i", 0.2541, 0, 0.8057], ["Pd", "4i", 0.249, 0, 0.3695], ["Pd", "8j", 0.0297, 0.2449, 0.2858], ["Ga", "2a", 0, 0, 0], ["Ge", "2d", 0, 0.5, 0.5]], "relaxed_in": "r²SCAN", "starting_structure": "a calculated one from the Alexandria database"}, "ground_state": {"method": "r²SCAN", "program": "dft", "energy_above_hull_meV_per_atom": 33, "magnetic_order": "none"}, "notes_on_the_results": {"notes": ["The plasma frequency is 3.28 eV at 7° from a, 2.95 along b and 2.69 at 7° from the normal to the ab plane, with a root mean square of 2.98. On their own k-mesh, these sums have 0.39 states per eV and atom at the Fermi level.", "The resistivity times λ is 22.8 × 10⁻¹⁶ Ω m² at 5° from a, 29.7 along b and 30.7 at 5° from the normal to the ab plane, with a harmonic mean of 27.2."]}, "run_times": {"this_property": ["r²SCAN single point with band energies, 5 runs (10 atoms, 200 k-points): from 13 s (bands at 106 k-points) to 24 s (bands at 320 k-points) on 16 vCPUs (AMD EPYC), summing to 1.7 min.", "BoltzTraP2, band interpolation and Boltzmann transport, 3 runs (10 atoms): from 3 s (4 bands, 106 irreducible k-points) to 4 s (3 bands, 694 irreducible k-points) on 4 vCPUs (AMD EPYC), summing to 11 s.", "Together these used 28 vCPU-minutes."]}}